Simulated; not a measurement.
{"formula": "C6H5AgN2S", "space_group": "P2_12_12_1", "property": "spin–orbit splittings at the band edges", "method": {"name": "r²SCAN with spin–orbit coupling", "program": "dft", "known_error": "In our tests on 11 semiconductors with no atom heavier than tellurium, r²SCAN's split-off energies were typically 5% under the measured ones (in Carrier and Wei, arXiv:cond-mat/0403409), while its gaps are usually too narrow, and its spin splittings have had only one test against measurement (Sakano et al., arXiv:1205.3005)."}, "notes": ["The bands, and so the gap, were made self-consistent with spin–orbit coupling, with no atom moved.", "Coordinates of k are in the reciprocal axes of the conventional cell.", "The remaining notes are on the crystal's structure and ground state.", "r²SCAN+rVV10 puts Cu's and Ag's filled d levels too high, so such a compound's gap is typically 0.6 to 1.1 eV too narrow, and can close."], "structure": {"cell": {"a": 3.853, "b": 10.868, "c": 17.495}, "sites": [["Ag", "4a", 0.1868, 0.22, 0.2719], ["C", "4a", 0.1061, 0.9101, 0.4469], ["C", "4a", 0.1018, 0.9796, 0.3803], ["C", "4a", 0.1126, 0.9215, 0.0091], ["C", "4a", 0.1274, 0.8584, 0.9403], ["C", "4a", 0.212, 0.4825, 0.8127], ["C", "4a", 0.2511, 0.9603, 0.5124], ["N", "4a", 0.2148, 0.5901, 0.8094], ["N", "4a", 0.2315, 0.0939, 0.3769], ["H", "4a", -0.0041, 0.8183, 0.4467], ["H", "4a", -0.0106, 0.9438, 0.3279], ["H", "4a", -0.0038, 0.8796, 0.0591], ["H", "4a", 0.0231, 0.766, 0.9349], ["H", "4a", 0.2575, 0.9087, 0.5654], ["S", "4a", 0.2066, 0.3316, 0.8208]], "relaxed_in": "r²SCAN+rVV10", "starting_structure": "a measured one from the Crystallography Open Database"}, "values": {"r²SCAN_gap_without_the_coupling_eV": 2.56, "r²SCAN_gap_with_the_coupling_eV": 2.55, "valence_top_at": "Γ", "conduction_bottom_at": "near k = (0.48, 0, 0)", "valence_spin_splitting_meV": 0, "valence_spin_splitting_coefficient_α_eV_Å": "under 0.05", "conduction_spin_splitting_meV": 1}, "ground_state": {"method": "r²SCAN+rVV10", "program": "dft", "energy_above_hull_meV_per_atom": 253, "magnetic_order": "none"}, "notes_on_the_results": {"notes": ["Without the coupling, neither edge is a threefold level that lies clear of the other bands, so no split-off energy is given.", "Spins at the valence edge: the band's two branches lie within 1 meV of each other. Near Γ they have no splitting that is linear in k, or one with a coefficient under 0.05 eV Å. The fit gives about 0.038, which is too small to be resolved here.", "Spins at the conduction edge: the band's two branches lie 1.4 meV apart. The edge lies 0.034 Å⁻¹ from the zone-boundary point k = (0.5, 0, 0), where time reversal makes them meet, and 1.0 meV lower than the band there. At that point the level is fourfold, or nearly, so no one linear coefficient describes it. In the directions that were tried, a step of 0.004 Å⁻¹ parts the two levels nearest the gap as an α of up to 0.06 eV Å would, which doesn't count.", "The remaining notes are on the crystal's structure and ground state.", "Its volume ends 7% smaller than in the measured structure from which it began. The calculation leaves out thermal and zero-point expansion."]}, "run_times": {"this_property": ["r²SCAN single point (60 atoms, 16 k-points): 37 s on 4 vCPUs (AMD EPYC).", "r²SCAN single point (60 atoms, 60 k-points): 27 s on 16 vCPUs (AMD EPYC).", "r²SCAN single point with band energies, 2 runs (60 atoms, 16 k-points): 21 s (bands at 15 k-points) and 36 s (bands at 46 k-points) on 16 vCPUs (AMD EPYC).", "r²SCAN+SOC single point with band energies (60 atoms, 16 k-points, with a search for the band edges over many further k-points): 4.5 min on 16 vCPUs (AMD EPYC).", "Together these used 97 vCPU-minutes."]}}